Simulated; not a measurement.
{"formula": "Ba2OsN4", "space_group": "P2_1/m", "property": "band gap", "method": {"name": "HSE06, without phonons or spin–orbit coupling, but for the values that name the coupling", "program": "dft", "known_error": "In our tests on 13 compounds of Ru, Rh or Os without moments, to which it gave under 2.3 eV, HSE06's gap was always wider than the measured one, by 0.35 eV on average."}, "notes": ["If this gap lies between the filled and the empty d levels of Os, excitations within that shell can absorb light far below it.", "HSE06's band edges were sought on its k-mesh, at points where the ground state's bands lie at or near their edges, and where its own levels pointed to a narrower gap. So a place that symmetry doesn't fix is usually taken from those bands, and is only rough.", "The change that spin–orbit coupling makes to the gap is from HSE06 made self-consistent with it.", "Coordinates of k are in the reciprocal axes of the conventional cell."], "structure": {"cell": {"a": 6.182, "b": 5.975, "c": 7.963, "beta": 108.39}, "sites": [["Ba", "2e", 0.2055, 0.25, 0.0197], ["Ba", "2e", 0.2918, 0.25, 0.557], ["Os", "2e", 0.7755, 0.25, 0.2169], ["N", "2e", 0.5647, 0.25, 0.3274], ["N", "2e", 0.6412, 0.25, 0.9829], ["N", "4f", 0.0458, 0.5107, 0.7222]], "relaxed_in": "r²SCAN", "starting_structure": "a calculated one from the Alexandria database"}, "values": {"band_gap_eV": 3.11, "gap_type": "indirect", "valence_top_at": "near k = (0.4, 0, −0.6)", "conduction_bottom_at": "Γ", "least_direct_gap_eV": 3.18, "least_direct_gap_at": "Γ", "band_gap_with_spin_orbit_eV": 3.11, "least_direct_gap_with_spin_orbit_eV": 3.19}, "ground_state": {"method": "r²SCAN", "program": "dft", "energy_above_hull_meV_per_atom": 28, "band_gap_eV": 2.44, "band_gap_with_spin_orbit_eV": 2.44, "magnetic_order": "none"}, "notes_on_the_results": {"notes": ["The remaining notes are on the crystal's structure and ground state.", "The crystal lies 28 meV per atom above another structure of this formula, one from our own calculations in space group C2/m."]}, "run_times": {"this_property": ["HSE06 single point with band energies, 2 runs (14 atoms): 11 s (18 k-points, bands at 1 k-point) and 20 s (36 k-points, bands at 10 k-points) on 16 vCPUs.", "HSE06+SOC single point with band energies (14 atoms, 18 k-points, bands at 1 k-point): 33 s on 16 vCPUs (AMD EPYC).", "Together these used 17 vCPU-minutes."]}}